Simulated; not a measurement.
{"formula": "La3AgGeTe7", "space_group": "P6_3", "property": "lattice thermal conductivity", "of": {"temperature_K": 600}, "method": {"name": "the phonons' Boltzmann equation with three-phonon, four-phonon and isotope scattering, and wave-like tunnelling between branches, on forces from r²SCAN+rVV10", "program": "The DFT code, phono3py 4.13 and FourPhonon 1.3, with our own scripts for the force constants", "known_error": "In our test of r²SCAN near 300 K on 7 crystals with such strongly damped phonons, it was typically a factor of 1.4 from the measured value, and mostly too low."}, "notes": ["The crystal is taken as perfectly ordered, and any mixing of its elements on one kind of site, as in a solid solution, would usually lower the conductivity, and greatly if their masses differ widely.", "The conductivity is a mean over directions, for the perfect lattice as it is at 0 K, whether or not that survives to this temperature.", "The force constants were fitted to the forces in 58 randomly displaced supercells, with Born charges found by perturbation theory with r²SCAN.", "The strongest bonds set the cubic forces' share, which says little of a loosely held atom.", "The carriers' medians are weighted by the heat that each mode carries, and that of the free path needn't be the product of the other two. These medians follow whichever modes still carry the heat, so more scattering can raise them.", "Branches are counted from the lowest at each wavevector.", "The phonons' mesh has 275 wavevectors, and a listed mode's share of the heat is that of all its equivalent wavevectors together. The modes nearest Γ also stand for the longer waves that the mesh misses, so their shares, and those of the lowest frequencies, depend on the mesh.", "Tunnelling between branches is in the conductivity, and is left out of the shares of the heat and of the medians.", "An element's sites are numbered in the order in which the structure lists them.", "Wavevectors q are in the reciprocal axes of the conventional cell.", "The values leave out spin–orbit coupling.", "The remaining notes are on the crystal's structure and ground state.", "r²SCAN+rVV10 puts Cu's and Ag's filled d levels too high, so such a compound's gap is typically 0.6 to 1.1 eV too narrow, and can close.", "With spin–orbit coupling a gap in r²SCAN+rVV10 is usually too narrow, so it needn't be nearer the real one than the gap without."], "caution": "Some of these results are doubtful; see the notes after them.", "values": {"conductivity_W_per_m_K": 0.62, "conductivity_by_axis_W_per_m_K": {"a": 0.6, "b": 0.6, "c": 0.66}, "isotopically_pure_conductivity_W_per_m_K": 0.63, "conductivity_in_100_nm_grains_W_per_m_K": 0.52, "conductivity_by_axis_within_one_100_nm_grain_W_per_m_K": {"a": 0.51, "b": 0.51, "c": 0.55}, "frequency_below_which_heat_is_carried_in_100_nm_grains_cm-1": {"50%": 27, "90%": 71}, "percent_of_heat_by_the_lowest_three_branches_in_100_nm_grains": 67, "lattice_thermal_diffusivity_mm2_per_s": 0.48, "isochoric_heat_capacity_MJ_per_m3_K": 1.3, "heat_carriers": {"median_free_path_nm": 20, "median_speed_km_per_s": 1.8, "median_lifetime_ps": 11, "percent_of_heat_capacity_that_carries_half_the_heat": 0.42}, "frequency_below_which_heat_is_carried_cm-1": {"50%": 24, "90%": 64}, "percent_of_heat_by_frequency_cm-1": {"0 to 10": 6, "10 to 20": 24, "20 to 30": 37, "30 to 40": 9, "40 to 50": 7, "50 to 60": 5, "60 to 70": 3, "70 to 80": 2, "80 to 90": 2, "over 90": 4}, "percent_of_heat_by_branch": {"1": 25, "2": 27, "3": 22, "4": 2, "5": 2, "6": 1, "7 to 72": 21}, "modes_that_carry_the_most_heat": [{"branch": 3, "at": "q = (1/5, 0, 1/11)", "equivalent_wavevectors": 12, "frequency_cm-1": 27, "speed_km_per_s": 3.0, "lifetime_ps": 11, "percent_of_heat": 8.8}, {"branch": 3, "at": "q = (1/5, 0, 0)", "equivalent_wavevectors": 6, "frequency_cm-1": 22, "speed_km_per_s": 3.2, "lifetime_ps": 15, "percent_of_heat": 8.0}, {"branch": 1, "at": "q = (1/5, 0, 0)", "equivalent_wavevectors": 6, "frequency_cm-1": 12, "speed_km_per_s": 1.8, "lifetime_ps": 32, "percent_of_heat": 5.9}, {"branch": 2, "at": "q = (1/5, 0, 1/11)", "equivalent_wavevectors": 12, "frequency_cm-1": 16, "speed_km_per_s": 1.8, "lifetime_ps": 18, "percent_of_heat": 5.3}, {"branch": 2, "at": "q = (1/5, 0, 0)", "equivalent_wavevectors": 6, "frequency_cm-1": 13, "speed_km_per_s": 1.8, "lifetime_ps": 27, "percent_of_heat": 5.0}, {"branch": 1, "at": "q = (1/5, 0, 1/11)", "equivalent_wavevectors": 12, "frequency_cm-1": 15, "speed_km_per_s": 1.8, "lifetime_ps": 13, "percent_of_heat": 3.7}, {"branch": 1, "at": "q = (0, 0, 1/11)", "equivalent_wavevectors": 2, "frequency_cm-1": 9, "speed_km_per_s": 1.9, "lifetime_ps": 72, "percent_of_heat": 3.2}, {"branch": 2, "at": "q = (0, 0, 1/11)", "equivalent_wavevectors": 2, "frequency_cm-1": 9, "speed_km_per_s": 1.8, "lifetime_ps": 69, "percent_of_heat": 2.8}], "heat_capacity_weighted_anharmonic_linewidth_percent_of_frequency": 5.4, "that_linewidth_without_four_phonon_scattering_percent": 2.3, "cubic_forces_at_classical_thermal_displacements_percent_of_harmonic": 27, "four_phonon_percent_of_heat_carrying_phonons_scattering": 10, "tunnelling_percent_of_conductivity": 30}, "structure": {"cell": {"a": 11.553, "c": 6.587}, "sites": [["Ag", "2a", 0, 0, 0], ["La", "6c", 0.1305, 0.3562, 0.0337], ["Ge", "2b", "1/3", "2/3", 0.621], ["Te", "2b", "1/3", "2/3", 0.2329], ["Te", "6c", 0.0987, 0.2679, 0.5202], ["Te", "6c", 0.0965, 0.5791, 0.7795]], "relaxed_in": "r²SCAN+rVV10", "starting_structure": "a guess, made by putting other elements into another crystal's structure, and relaxing or resizing it with learned potentials"}, "ground_state": {"method": "r²SCAN+rVV10", "program": "dft", "energy_above_hull_meV_per_atom": 4, "magnetic_order": "none"}, "notes_on_the_results": {"notes": ["The conductivity would be 13% higher without four-phonon scattering, and unchanged in the relaxation-time approximation.", "Our own correction for the longest sound waves, which phono3py's mesh samples poorly, gives 13% of the conductivity.", "The grains' walls are taken to scatter every phonon. The conductivity in grains includes 0.18 W/(m K) of tunnelling, which was calculated again with the walls' scattering added to the modes' widths. The values by axis within one grain include tunnelling.", "Tunnelling isn't calculated again for the mean values without four-phonon scattering and with one isotope of each element, but is held at 0.18 W/(m K).", "By the fitted force constants, the lowest optical mode at Γ is 35 cm⁻¹, with 56% of its kinetic energy on Ag, 23% on Te (14% on Te2) and 19% on La; and the lowest mode of the waves that double the cell, at M, is 28 cm⁻¹, moving the atoms mostly perpendicular to c, with 57% of its kinetic energy on Te (32% on Te2 and 18% on Te3), 30% on La and 11% on Ag. Under 40 cm⁻¹ the fit can be off by tens of cm⁻¹, and can hide a weak instability. A mode can be low because its atoms are heavy, so these shares needn't show which atom is held most loosely.", "At 600 K its phonons are strongly damped. Heat then also shifts their frequencies, which is left out, and can change the value by a third or more.", "A separate calculation of its harmonic spectrum, by frozen waves, found no imaginary mode at its own wavevectors.", "The remaining notes are on the crystal's structure and ground state.", "The ground state's band edges weren't searched for again with spin–orbit coupling, so its gap with that may be too wide."]}, "run_times": {"this_property": ["Drawing of randomly displaced supercells: 2 s on 4 vCPUs (AMD EPYC).", "r²SCAN+rVV10 single point, 62 runs: from 17 s (96 atoms, 2 k-points) to 4.2 min (120 atoms, 2×2×2 k-mesh) on 16 vCPUs, summing to 57 min.", "r²SCAN DFPT permittivity and Born charges with their ground state (24 atoms, 45 k-points, further k-points of its own for the field's response): 2.0 min on 16 vCPUs (AMD EPYC).", "phono3py and FourPhonon, phonon Boltzmann transport with three-phonon scattering and randomly sampled four-phonon processes, after a fit of force constants to given forces (24 atoms, 275 three-phonon q-points): 3.3 min on 16 vCPUs (Intel Xeon).", "Together these used 17 vCPU-hours."]}}